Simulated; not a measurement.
{"formula": "Cu2CdSnSe4", "space_group": "I-42m", "property": "relaxed structure and ground state", "method": {"name": "revPBE", "program": "dft", "in_general": "The crystal is relaxed with density functional theory in a plane-wave PAW code, using revPBE, a GGA functional, with spin. DFT starts from a learned potential's guess (PET-MAD or PET-OMat) where that lies near the starting structure, and from the starting structure too where the guess goes far. A few collinear magnetic orders are tried wherever a moment survives, and the relaxation keeps the starting symmetry unless such an order lowers it. All this is at 0 K, for perfectly ordered crystals, without zero-point energy, spin–orbit coupling, a Hubbard U or long-range dispersion forces."}, "structure": {"cell": {"a": 5.972, "c": 11.716}, "sites": [["Cu", "4d", 0, 0.5, 0.25], ["Cd", "2a", 0, 0, 0], ["Sn", "2b", 0, 0, 0.5], ["Se", "8i", 0.2443, 0.2443, 0.3595]], "relaxed_in": "revPBE", "starting_structure": "a measured one from the Crystallography Open Database", "before_relaxation": {"space_group": "I-42m", "cell": {"a": 5.834, "c": 11.404}, "sites": [["Cu", "4d", 0, 0.5, 0.25], ["Cd", "2a", 0, 0, 0], ["Sn", "2b", 0, 0, 0.5], ["Se", "8i", 0.2379, 0.2379, 0.3624]]}}, "values": {"volume_Å3_per_atom": 26.12, "density_g_per_cm3": 5.36, "formation_energy_eV_per_atom": -0.347, "band_gap_eV": 0.0, "magnetic_order": "none"}, "measured": ["Measured at an unlisted temperature: a = 5.834 Å and c = 11.404 Å (Olekseyuk et al., Journal of Alloys and Compounds 340, 141, 2002; COD 1531985). The relaxed volume is 7.7% larger. In the measured cell, the relaxed fractional coordinates put every atom within 0.07 Å of its measured place."], "notes_on_the_results": {"notes": ["Relaxed Cu₂CdSnSe₄: space group I-42m, 8 atoms in the primitive cell, 26.12 Å³ per atom, 5.36 g/cm³", "Neighbours: Cu has 4 Se at 2.47 Å [CuSe₄ tetrahedron, angles 106 to 117°]. Cd has 4 Se at 2.72 Å [CdSe₄ tetrahedron, angles 105 to 112°]. Sn has 4 Se at 2.64 Å [SnSe₄ tetrahedron, angles 103 to 113°]. Se has 2 Cu at 2.47 Å, 1 Sn at 2.64 Å and 1 Cd at 2.72 Å.", "Formation energy: −0.347 eV per atom, from fcc Cu (space group Fm-3m), hcp Cd (space group P6_3/mmc), grey Sn (space group Fd-3m) and trigonal Se (space group P3_121).", "Magnetism: no moments. No lower state came from starting with parallel spins.", "Band gap (revPBE): none, or under 0.05 eV, as the valence and conduction bands touch or nearly do. They are at most 0.01 eV apart, and the search goes no further. The density of states at the Fermi level, averaged over about 0.1 eV, is under 0.02 per eV per atom."]}, "run_times": {"this_calculation": ["revPBE single point, 5 runs (8 atoms): from 12 s (147 k-points, light settings) to 27 s (432 k-points) on 4 vCPUs (Intel Xeon), summing to 90 s.", "revPBE relaxation (8 atoms, 200 k-points, 5 steps): 51 s on 4 vCPUs (Intel Xeon).", "revPBE single point with band energies, 2 runs (8 atoms, 245 k-points): 20 s (bands at 3 k-points) and 30 s (bands at 112 k-points) on 4 vCPUs (Intel Xeon).", "revPBE single point with band energies (8 atoms, 245 k-points, bands at 301 k-points): 15 s on 16 vCPUs (AMD EPYC).", "Together these used 17 vCPU-minutes."]}}